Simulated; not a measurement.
{"formula": "Ba6Au3P", "space_group": "P2_1/c", "property": "relaxed structure and formation energy", "method": {"name": "r²SCAN", "program": "dft", "known_error": "On alloys and other crystals with few anions or none in our tests, it missed measured formation enthalpies by 0.05 eV per atom and volumes by 1.5% on average. Its competing phases and elements may have used any of our builds. Put on one zero, their energies agreed within 0.13 meV per atom in nine of ten, but about one magnetic run in fifty ended in another state."}, "notes": ["A learned potential took the relaxation's first steps, and DFT finished it. No distortion of lower symmetry was looked for, except any that an order of spins or orbitals brings, so the crystal may be unstable against one.", "The values with spin–orbit coupling rest on a further run, with no atom moved. All the others leave it out.", "The hull is built from a list of measured and predicted phases of these elements, in the same method. Most of those were relaxed by a learned potential and then loosely by DFT, which in a few left the potential's cell as it was.", "In our tests the cohesive energies of 22 transition metals missed by 0.4 eV per atom on average, and a compound carries its elements' errors in proportion.", "The states at the Fermi level are averaged over about 0.1 eV.", "A label such as Ba1 counts that element's sites, in the structure's order.", "The formation energy is relative to bcc Ba, fcc Au and black P (measured enthalpies usually start from red P or else from white P, which lies higher).", "Our list of phases has no other structure of this formula, so none was compared."], "structure": {"cell": {"a": 7.97, "b": 8.695, "c": 14.25, "beta": 122.65}, "sites": [["Ba", "4e", 0.1092, 0.1773, 0.426], ["Ba", "4e", 0.2504, 0.6906, 0.423], ["Ba", "4e", 0.4075, 0.0541, 0.2566], ["Au", "2a", 0, 0, 0], ["Au", "4e", 0.1889, 0.1048, 0.7395], ["P", "2d", 0.5, 0, 0.5]], "relaxed_in": "r²SCAN", "before_relaxation": {"source": "a calculated one from the Alexandria database", "space_group": "P2_1/c", "cell": {"a": 8.006, "b": 8.787, "c": 14.399, "beta": 123.24}, "sites": [["Ba", "4e", 0.1068, 0.1762, 0.4254], ["Ba", "4e", 0.2572, 0.6894, 0.4259], ["Ba", "4e", 0.4082, 0.0508, 0.2572], ["Au", "2a", 0, 0, 0], ["Au", "4e", 0.1926, 0.1071, 0.745], ["P", "2d", 0.5, 0, 0.5]]}}, "values": {"formation_energy_eV_per_atom": -0.742, "energy_above_hull_meV_per_atom": 61, "cohesive_energy_eV_per_atom": 3.33, "band_gap_eV": 0.0, "states_at_fermi_level_per_eV_per_atom": 0.64, "unenhanced_sommerfeld_coefficient_mJ_per_K2_per_mol_of_atoms": 1.5, "density_g_per_cm3": 5.77, "volume_Å3_per_atom": 41.58, "magnetic_order": "none", "formation_energy_with_spin_orbit_eV_per_atom": -0.737, "band_gap_with_spin_orbit_eV": 0.0, "states_at_fermi_level_with_spin_orbit_per_eV_per_atom": 0.68, "dimensions_of_bonding": 3, "is_polar": false, "nearest_neighbours_Å": {"Ba–P": 3.11, "Ba–Au": 3.21}, "neighbours": {"Ba1": "1 P at 3.11 Å, 4 Au (3 at 3.28 to 3.59 and 1 at 4.21 Å) and 1 Ba at 4.19 Å", "Ba2": "1 P at 3.17 Å and 3 Au (1 at 3.21, 1 at 3.47 and 1 at 3.51 Å)", "Ba3": "1 P at 3.17 Å and 3 Au (1 at 3.37, 1 at 3.38 and 1 at 3.47 Å)", "Au1": "6 Ba (2 at 3.21, 2 at 3.28 and 2 at 3.37 Å) [octahedron]", "Au2": "7 Ba (6 at 3.34 to 3.59 and 1 at 4.21 Å)", "P": "6 Ba (2 at 3.11 and 4 at 3.17 Å) [PBa₆ octahedron]"}, "lowest_mixture_of_other_formulas": [{"formula": "Ba3Au2", "space_group": "R-3", "share_of_atoms": 0.6, "formation_energy_eV_per_atom": -0.657, "structure_is_from": "the Materials Project"}, {"formula": "Ba8AuP5", "space_group": "I-4", "share_of_atoms": 0.28, "formation_energy_eV_per_atom": -1.221, "structure_is_from": "Alexandria"}, {"formula": "Ba2Au", "space_group": "Fd-3m", "share_of_atoms": 0.12, "formation_energy_eV_per_atom": -0.562, "structure_is_from": "Alexandria"}], "energy_above_that_mixture_meV_per_atom": 61}, "notes_on_the_results": {"notes": ["No lower state came from starting with parallel spins. The relaxation ended with a net 0.36 μB in its cell of 20 atoms, which counts as only a trace, so the final run had no spin."]}, "run_times": {"relaxation_and_ground_state": ["The learned potential PET-MAD, first guess at the structure, which DFT may not use (20 atoms): 11 s on 4 vCPUs (Intel Xeon).", "r²SCAN single point (20 atoms, 12 k-points, spin-polarised): 87 s on 4 vCPUs (Intel Xeon).", "r²SCAN single point, 3 runs (20 atoms, 48 k-points, light settings): from 19 s to 41 s (spin-polarised) on 16 vCPUs, summing to 86 s.", "r²SCAN relaxation, 2 runs (20 atoms): 81 s (120 k-points, 4 steps) and 86 s (60 k-points, spin-polarised, 6 steps) on 16 vCPUs.", "r²SCAN single point with band energies (20 atoms, 60 k-points, bands at 100 k-points): 38 s on 16 vCPUs (AMD EPYC).", "r²SCAN single point with density of states (20 atoms, 24 k-points, 192-point k-mesh for the density of states): 24 s on 16 vCPUs (AMD EPYC).", "r²SCAN+SOC single point with density of states (20 atoms, 24 k-points, 192-point k-mesh for the density of states): 68 s on 16 vCPUs (AMD EPYC).", "Together these used 1.8 vCPU-hours."]}}